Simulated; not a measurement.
{"formula": "Y2ZnNiO6", "space_group": "R-3", "property": "spin–orbit splittings at the band edges", "method": {"name": "r²SCAN with spin–orbit coupling", "program": "dft", "known_error": "In our tests on 11 semiconductors with no atom heavier than tellurium, r²SCAN's split-off energies were typically 5% under the measured ones (in Carrier and Wei, arXiv:cond-mat/0403409), while its gaps are usually too narrow, and its spin splittings have had only one test against measurement (Sakano et al., arXiv:1205.3005)."}, "notes": ["The bands, and so the gap, were made self-consistent with spin–orbit coupling, with no atom moved.", "The crystal has an inversion, which with time reversal keeps every level twofold, so no band's spins are split.", "Coordinates of k are in the reciprocal axes of the conventional cell.", "The remaining notes are on the crystal's structure and ground state.", "In a compound of low-spin Fe, Co or Ni without moments, the gap in r²SCAN+U can be too wide as well as too narrow."], "structure": {"cell": {"a": 5.431, "c": 12.559}, "sites": [["Y", "6c", 0, 0, 0.2576], ["Zn", "3a", 0, 0, 0], ["Ni", "3b", 0, 0, 0.5], ["O", "18f", 0.0225, 0.4219, 0.2505]], "relaxed_in": "r²SCAN+U (U = 2.4 eV on Ni)", "starting_structure": "a calculated one from the Alexandria database"}, "values": {"r²SCAN_gap_without_the_coupling_eV": 1.61, "r²SCAN_gap_with_the_coupling_eV": 1.61, "valence_top_at": "zone-boundary point k = (0.5, 0, 0.5)", "conduction_bottom_at": "zone-boundary point k = (0, 0.5, 1)", "valence_spin_splitting_meV": 0, "valence_spin_splitting_coefficient_α_eV_Å": 0, "conduction_spin_splitting_meV": 0, "conduction_spin_splitting_coefficient_α_eV_Å": 0}, "ground_state": {"method": "r²SCAN+U", "program": "dft", "energy_above_hull_meV_per_atom": 63, "magnetic_order": "none"}, "notes_on_the_results": {"notes": ["Without the coupling, neither edge is a threefold level that lies clear of the other bands, so no split-off energy is given."]}, "run_times": {"this_property": ["r²SCAN single point, 2 runs (10 atoms): 7 s (98 k-points) and 11 s (7×7×7 k-mesh) on 4 vCPUs (AMD EPYC).", "r²SCAN single point with band energies, 2 runs (10 atoms, 98 k-points): 6 s (bands at 14 k-points) and 10 s (bands at 92 k-points) on 4 vCPUs (AMD EPYC).", "r²SCAN+SOC single point with band energies (10 atoms, 98 k-points, with a search for the band edges over many further k-points): 10 s on 16 vCPUs (AMD EPYC).", "Together these used 4.9 vCPU-minutes."]}}